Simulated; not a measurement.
{"formula": "ScAu8Zn2", "space_group": "C2/m", "property": "relaxed structure and formation energy", "method": {"name": "r²SCAN", "program": "our DFT code", "known_error": "On alloys and other crystals with few anions or none in our tests, it missed measured formation enthalpies by 0.05 eV per atom and volumes by 1.5% on average. Its competing phases and elements may have used any of our builds. Put on one zero, their energies agreed within 0.13 meV per atom in nine of ten, but about one magnetic run in fifty ended in another state."}, "notes": ["A learned potential took the relaxation's first steps, and DFT finished it. No distortion of lower symmetry was looked for, except any that an order of spins or orbitals brings, so the crystal may be unstable against one.", "The values with spin–orbit coupling rest on a further run, with no atom moved. All the others leave it out. In our tests on six compounds, our DFT code and VASP differed by 0.01 eV per atom on average in the coupling's effect on the formation energy.", "The hull is built from a list of measured and predicted phases of these elements, in the same method. Most of those were relaxed by a learned potential and then loosely by DFT, which in a few left the potential's cell as it was.", "In our tests the cohesive energies of 22 transition metals missed by 0.4 eV per atom on average, and a compound carries its elements' errors in proportion.", "The states at the Fermi level are averaged over about 0.1 eV.", "A label such as Au1 counts that element's sites, in the structure's order.", "The formation energy is relative to hcp Sc (ferromagnetic in r²SCAN, unlike the real metal; the moments lower that metal by about 40 meV per Sc atom), fcc Au and hcp Zn.", "Our list of phases has no other structure of this formula, so none was compared."], "values": {"formation_energy_eV_per_atom": -0.344, "energy_above_hull_meV_per_atom": 17, "cohesive_energy_eV_per_atom": 3.47, "band_gap_eV": 0.0, "states_at_fermi_level_per_eV_per_atom": 0.23, "unenhanced_sommerfeld_coefficient_mJ_per_K2_per_mol_of_atoms": 0.53, "density_g_per_cm3": 15.53, "volume_Å3_per_atom": 17.03, "magnetic_order": "none", "formation_energy_with_spin_orbit_eV_per_atom": -0.356, "band_gap_with_spin_orbit_eV": 0.0, "states_at_fermi_level_with_spin_orbit_per_eV_per_atom": 0.22, "dimensions_of_bonding": 3, "is_polar": false, "nearest_neighbours_Å": {"Au–Zn": 2.67, "Sc–Au": 2.83}, "neighbours": {"Sc": "12 Au at 2.83 to 2.98 Å [cuboctahedron]", "Au1": "3 Zn (2 at 2.67 and 1 at 2.90 Å), 8 Au at 2.83 to 3.33 Å and 1 Sc at 2.98 Å", "Au2": "3 Zn (1 at 2.76 and 2 at 2.85 Å), 1 Sc at 2.83 Å and 8 Au at 2.84 to 2.94 Å [cuboctahedron]", "Au3": "3 Zn (2 at 2.75 and 1 at 2.88 Å), 7 Au at 2.83 to 3.08 Å and 2 Sc at 2.94 Å [cuboctahedron]", "Au4": "1 Zn at 2.81 Å, 9 Au at 2.84 to 3.08 Å and 2 Sc at 2.91 Å [cuboctahedron]", "Zn": "10 Au at 2.67 to 2.90 Å and 2 Zn at 3.26 Å [cuboctahedron]"}, "shortest_distances_of_other_pairs_Å": {"Sc–Zn": 3.99}, "lowest_mixture_of_other_formulas": [{"formula": "ScAu4", "space_group": "I4/m", "share_of_atoms": 0.455, "formation_energy_eV_per_atom": -0.582, "structure_is_from": "the Materials Project"}, {"formula": "Au5Zn3", "space_group": "Ibam", "share_of_atoms": 0.364, "formation_energy_eV_per_atom": -0.192, "structure_is_from": "the Materials Project"}, {"formula": "Au3Zn", "space_group": "Cmce", "share_of_atoms": 0.182, "formation_energy_eV_per_atom": -0.149, "structure_is_from": "the Materials Project"}], "energy_above_that_mixture_meV_per_atom": 17}, "structure": {"cell": {"a": 14.612, "b": 4.031, "c": 6.726, "beta": 108.98}, "sites": [["Sc", "2a", 0, 0, 0], ["Au", "4i", 0.1067, 0, 0.4609], ["Au", "4i", 0.178, 0, 0.9167], ["Au", "4i", 0.3538, 0, 0.7942], ["Au", "4i", 0.4594, 0, 0.2718], ["Zn", "4i", 0.2802, 0, 0.3411]], "relaxed_in": "r²SCAN", "before_relaxation": {"source": "a calculated one from the Alexandria database", "space_group": "C2/m", "cell": {"a": 14.591, "b": 4.173, "c": 6.726, "beta": 109.53}, "sites": [["Sc", "2a", 0, 0, 0], ["Au", "4i", 0.1047, 0, 0.4601], ["Au", "4i", 0.179, 0, 0.919], ["Au", "4i", 0.355, 0, 0.7947], ["Au", "4i", 0.4578, 0, 0.2695], ["Zn", "4i", 0.2792, 0, 0.3464]]}}, "notes_on_the_results": {"notes": ["No lower state came from starting with parallel spins."]}, "run_times": {"relaxation_and_ground_state": ["The learned potential PET-MAD, first guess at the structure, which DFT may not use (11 atoms): 10 s on 4 vCPUs (AMD EPYC).", "Our DFT code, r²SCAN single point, 2 runs (11 atoms): 13 s (200 k-points, light settings) and 16 s (60 k-points, spin-polarised) on 4 vCPUs (AMD EPYC).", "Our DFT code, r²SCAN single point, 3 runs (11 atoms): from 10 s (200 k-points, spin-polarised, light settings) to 17 s (512 k-points) on 16 vCPUs (AMD EPYC), summing to 37 s.", "Our DFT code, r²SCAN relaxation, 2 runs (11 atoms): 15 s (192 k-points, 6 steps) and 32 s (512 k-points, 5 steps) on 16 vCPUs (AMD EPYC).", "Our DFT code, r²SCAN single point with band energies (11 atoms, 240 k-points, bands at 366 k-points): 20 s on 16 vCPUs (AMD EPYC).", "Our DFT code, r²SCAN single point with density of states (11 atoms, 135 k-points, 1,080-point k-mesh for the density of states): 11 s on 16 vCPUs (AMD EPYC).", "Our DFT code, r²SCAN+SOC single point with density of states (11 atoms, 135 k-points, 1,080-point k-mesh for the density of states): 73 s on 16 vCPUs (AMD EPYC).", "Together these used 53 vCPU-minutes."]}}